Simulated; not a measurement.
{"formula": "SrAu2Si2", "space_group": "I4/mmm", "property": "electric field gradients and quadrupole couplings", "method": {"name": "r²SCAN", "program": "dft", "known_error": "These runs use's own PAW data, which differ from the ground state's."}, "notes": ["The gradients are for atoms at rest. Vzz is the tensor's principal value of largest size. A coupling is the size of eQVzz/h, for the isotope's tabulated quadrupole moment Q (Stone, IAEA, INDC(NDS)-0833, 2021).", "Spin–orbit coupling is left out, which can move the gradients at and beside Au. In our tests it moved some heavy elements' by next to nothing, and Bi's in Bi₂Se₃ by over half."], "caution": "Some of these results are doubtful; see the notes after them.", "values": {"sites": {"Sr": {"Vzz_1e21_V_per_m2": -0.19, "asymmetry": 0.0, "isotope": "87Sr", "quadrupole_coupling_size_MHz": 1.42, "highest_NQR_line_MHz": 0.237}, "Au": {"Vzz_1e21_V_per_m2": -5.8, "asymmetry": 0.0, "Vzz_axis": "along c", "isotope": "197Au", "quadrupole_coupling_size_MHz": 76.7, "highest_NQR_line_MHz": 38.3}, "Si": {"Vzz_1e21_V_per_m2": 0.15, "asymmetry": 0.0}}}, "structure": {"cell": {"a": 4.435, "c": 10.091}, "sites": [["Sr", "2a", 0, 0, 0], ["Au", "4d", 0, 0.5, 0.25], ["Si", "4e", 0, 0, 0.3823]], "relaxed_in": "r²SCAN", "starting_structure": "a calculated one from the Materials Project"}, "ground_state": {"method": "r²SCAN", "program": "dft", "energy_above_hull_meV_per_atom": 7, "magnetic_order": "none"}, "notes_on_the_results": {"notes": ["By Löwdin's projections in the DFT code, Au's d orbitals hold 9.59 electrons, and dxy + dx²−y² − (dxz + dyz)/2 − dz² is +0.02, with z along the axis of Vzz. These counts move charge from anions to cations, so they compare only between sites with like neighbours, and to about 0.03 electron. A positive imbalance makes Vzz more positive, but uneven p orbitals, which aren't counted, often outweigh it.", "The gradient at Au is less sure than the known error says. Those of linear gold(I) were 11 to 38% too small, and those of square-planar gold(III) up to 1.9 mm/s off, most of all where the measured one is near zero.", "At Sr and Si, a coarser mesh of k-points may change the gradient by up to a quarter, or by 0.04 × 10²¹ V/m² where it is small.", "The remaining notes are on the crystal's structure and ground state.", "Learned potentials relaxed some other structures of this formula and put them higher, and DFT didn't calculate them, so one may still be lower."]}, "run_times": {"this_property": ["r²SCAN single point with electric field gradients (5 atoms, 4,000 k-points): 18 s on 4 vCPUs (AMD EPYC).", "r²SCAN single point with electric field gradients on a coarser k-mesh as a check (5 atoms, 2,025 k-points): 34 s on 4 vCPUs (Intel Xeon).", "r²SCAN single point (5 atoms, 864 k-points): 7 s on 4 vCPUs (AMD EPYC).", "Together these used 3.9 vCPU-minutes."]}}